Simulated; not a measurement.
{"formula": "Ag4ZnCl6", "space_group": "Cc", "property": "orbital make-up of the electronic states", "method": {"name": "r²SCAN+rVV10, with Löwdin's projections of the states", "program": "our DFT code", "known_error": "In our tests on 61 crystals, our DFT code and VASP agreed within 0.05 eV on a centre and 1 point on a share nine times in ten, but another choice of orbitals often changes a share by 10 to 60% of itself, and typically moves a centre by 0.1 eV, or by 0.3 for an early metal's d and 0.7 for a metal's p."}, "notes": ["Our DFT code projects the states on free atoms' orbitals, made orthogonal by Löwdin's method, and our own script averages over energy, so counts and shares are approximate.", "A shell's centre is the mean energy of the middle 80% of its filled states, over all its element's atoms, and its marks are the means around their 10% and 90% points. Its count includes its share of the bonds, so a formally empty shell has one too.", "In our tests against measurement (in arXiv:1505.05245 and arXiv:2007.11150), r²SCAN put the d states of Zn and Cd 1.6 to 3.2 eV too high.", "Energies are from the valence-band top, and states are counted down to −12 eV, or −17 for Zn 3d and Cl 3p. A shell may have gaps between its marks, so its centre is a mean and needn't be a level. Weight in a distant band can pull a mark far out, and the centre too.", "The shares of the highest filled and the lowest empty state are means over any states that are degenerate with them. Those within 0.3 eV can differ, since a flatter band nearby can outweigh that state.", "The remaining notes are on the crystal's structure and ground state.", "r²SCAN+rVV10 puts Cu's and Ag's filled d levels too high, so such a compound's gap is typically 1 to 2 eV too narrow, and can close."], "caution": "Some of these results are doubtful; see the notes after them.", "values": {"filled_shells": {"Ag 4d": {"electrons_per_atom": 9.9, "centre_eV": -1.85, "lower_mark_eV": -3.7, "upper_mark_eV": -0.6}, "Zn 3d": {"electrons_per_atom": 10.0, "centre_eV": -6.15, "lower_mark_eV": -6.3, "upper_mark_eV": -4.5}, "Cl 3p": {"electrons_per_atom": 5.6, "centre_eV": -2.98, "lower_mark_eV": -4.7, "upper_mark_eV": -0.6}}, "shares_within_0.3_eV_of_the_valence_band_top_percent": {"Ag 4d": 53, "Cl 3p": 45, "the rest": 1}, "shares_within_0.3_eV_of_the_conduction_band_bottom_percent": {"Cl 3p": 6, "Ag 4d": 1, "the rest": 93}, "shares_of_the_highest_filled_state_percent": {"Ag 4d": 52, "Cl 3p": 47, "the rest": 1}, "shares_of_the_lowest_empty_state_percent": {"Cl 3p": 2, "Ag 4d": 1, "the rest": 97}}, "structure": {"cell": {"a": 12.082, "b": 7.107, "c": 12.525, "beta": 106.99}, "sites": [["Ag", "4a", 0, 0.0548, 0], ["Ag", "4a", 0.1511, 0.2911, 0.337], ["Ag", "4a", 0.3017, 0.3294, 0.6965], ["Ag", "4a", 0.3539, 0.1183, 1.0276], ["Zn", "4a", 0.0629, 0.2365, 0.762], ["Cl", "4a", 0.0896, 0.493, 0.6626], ["Cl", "4a", 0.1524, -0.003, 0.1962], ["Cl", "4a", 0.1488, 0.2865, 0.9438], ["Cl", "4a", 0.3244, 0.2425, 0.5049], ["Cl", "4a", 0.3713, 0.3046, 0.2166], ["Cl", "4a", 0.453, 0.2527, 0.883]], "relaxed_in": "r²SCAN+rVV10", "starting_structure": "a calculated one from the Alexandria database"}, "ground_state": {"method": "r²SCAN+rVV10", "program": "our DFT code", "energy_above_hull_meV_per_atom": 41, "magnetic_order": "none"}, "notes_on_the_results": {"notes": ["The rest of the states lies in shells that aren't named, such as most elements' outer s, or in no orbital, as between the atoms. At the conduction-band bottom it is so large that the named shells are a poor description. Most metals' empty p shells aren't projected on, so their neighbours' counts and shares take in part of that weight.", "The remaining notes are on the crystal's structure and ground state.", "The crystal's relaxation moved far from the starting structure."]}, "run_times": {"this_property": ["Our DFT code, r²SCAN+rVV10 single point with density of states (22 atoms, 48 k-points, 405-point k-mesh for the density of states): 4.6 min on 16 vCPUs (Intel Xeon)."]}}